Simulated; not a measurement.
{"formula": "TiOSCl6", "space_group": "P-1", "property": "effective masses", "method": {"name": "r²SCAN+U+rVV10 without spin–orbit coupling or phonons, as the bare bands' conductivity masses, averaged over each edge's carriers at 300 K", "program": "The DFT code and BoltzTraP2 26.3.1", "known_error": "We have no test on crystals of molecules or on bands as narrow as its electrons' and holes', whose masses depend strongly on the functional and the U, and whose real carriers often hop as small polarons."}, "notes": ["A carrier's mass is the harmonic mean over directions.", "The distance to the next band is the least at one k-point, among the states within 0.1 eV of the edge.", "Coordinates of k are in the reciprocal axes of the conventional cell.", "The remaining notes are on the crystal's structure and ground state.", "In our tests on five chlorides and bromides, the gap in r²SCAN with a U was up to 1.5 eV too narrow."], "structure": {"cell": {"a": 6.138, "b": 7.607, "c": 10.724, "alpha": 107.25, "beta": 91.94, "gamma": 112.27}, "sites": [["Ti", "2i", 0.0733, 0.2366, 0.1461], ["O", "2i", 0.3047, 0.1033, 0.2109], ["S", "2i", 0.3616, 0.0125, 0.3033], ["Cl", "2i", 0.0409, 0.7266, 0.6551], ["Cl", "2i", 0.0457, 0.8117, 0.329], ["Cl", "2i", 0.1794, 0.6757, 0.9426], ["Cl", "2i", 0.2084, 0.119, 0.9352], ["Cl", "2i", 0.4039, 0.5217, 0.198], ["Cl", "2i", 0.4536, 0.2275, 0.4902]], "relaxed_in": "r²SCAN+U+rVV10 (U = 1.4 eV on Ti)", "starting_structure": "a measured one from the Crystallography Open Database"}, "values": {"electron_mass_mₑ": 6.7, "electron_masses_by_direction_mₑ": {"at 18° from [111]": 4.8, "at 17° from b": 7.2, "at 18° from [10−1]": 9.9}, "electron_density_of_states_mass_mₑ": 7.6, "effective_density_of_conduction_states_at_300_K_per_cm3": 5.2e+20, "conduction_bottom_at": "near k = (0.24, −0.46, 0.33)", "distance_to_the_next_conduction_band_eV": 0.01, "hole_mass_mₑ": 3.4, "hole_masses_by_direction_mₑ": {"at 19° from b": 2.1, "at 22° from the normal to the bc plane": 2.6, "at 2° from the normal to the ab plane": 49}, "hole_density_of_states_mass_mₑ": 3.6, "effective_density_of_valence_states_at_300_K_per_cm3": 1.7e+20, "valence_top_at": "zone-boundary point k = (0, 0.5, −0.5)", "distance_to_the_next_valence_band_eV": 0.13}, "ground_state": {"method": "r²SCAN+U+rVV10", "program": "dft", "energy_above_hull_meV_per_atom": 0, "magnetic_order": "none"}, "run_times": {"this_property": ["r²SCAN+U+rVV10 single point with band energies, 6 runs (18 atoms, 90 k-points): from 18 s (bands at 1 k-point) to 51 s (bands at 320 k-points) on 16 vCPUs (Intel Xeon), summing to 3.1 min.", "BoltzTraP2, band interpolation and Boltzmann transport (18 atoms, 12 bands, 336 irreducible k-points): 6 s on 4 vCPUs (AMD EPYC).", "Together these used 51 vCPU-minutes."]}}